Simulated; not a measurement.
{"formula": "Zn3BeSe4", "space_group": "P-43m", "property": "point defect", "of": {"defect": "Zn on Be's site"}, "method": {"name": "DD-RSH-CAM supercell at one k-point, with the atoms held where r²SCAN left them after a search in PBEsol, and corrected for its size", "program": "VASP 6.6.1, with our DFT code for the band gap and the permittivities, and pydefect 0.10.1 for the correction"}, "notes": ["An electron that might trap itself beside it wasn't sought. Only the nearest neighbours are listed, so longer bonds may be left out.", "The remaining notes are on the crystal's structure and ground state.", "The gap in r²SCAN is typically 20 to 30% too narrow, by our tests."], "structure": {"cell": {"a": 5.54}, "sites": [["Zn", "3c", 0, 0.5, 0.5], ["Be", "1a", 0, 0, 0], ["Se", "4e", 0.2367, 0.2367, 0.2367]], "relaxed_in": "r²SCAN", "starting_structure": "a calculated one, made by putting other elements into a structure from the Materials Project or the Crystallography Open Database and relaxing it with the learned potential PET-OMat"}, "values": {"host_band_gap_eV": 3.6, "stable_charges": [0], "transition_levels": []}, "ground_state": {"method": "r²SCAN", "program": "our DFT code", "energy_above_hull_meV_per_atom": 17, "magnetic_order": "none"}, "notes_on_the_results": {"notes": ["Charges from +2 to −2 were calculated, in a supercell of 48 atoms whose images lie 9.6 Å apart. There, at one mean-value k-point, away from Γ, VASP relaxed 17 defect structures with PBEsol, and then, with r²SCAN, the best at each charge that the defect held. A relaxation stops, often at its first step in the second functional, once it is predicted to gain under 4 meV more in the first or 8 meV in the second, and that gain is counted. One that runs out of steps may have up to 50 meV left. The size correction (after Kumagai and Oba) uses a static permittivity of 9.0.", "VASP then ran DD-RSH-CAM on two of the defect's structures and on the perfect cell, with the atoms held. Those are the states that were stable in r²SCAN or might become so, and the hybrid hasn't tested any other charge. The valence-band top is the perfect cell's highest level, moved by r²SCAN's step from its k-point to the true top, and the gap of 3.6 eV is DD-RSH-CAM's by our DFT code. DD-RSH-CAM's share of exact exchange falls from 100% at short range to 16% at long range, which is the inverse of the crystal's electronic permittivity, and is half way between at 0.4 Å.", "The defect is neutral at every Fermi level, with no level found in the gap. No positive state was found to be stable in the gap. No negative state was found to be stable in the gap.", "Counting from the valence-band top, the study from r²SCAN's energies, in HSE06's gap of 3.0 eV, has no level in the gap.", "At a charge of 0, it has 4 Se at 2.45 Å, where Be had 4 Se at 2.27 Å."], "on_the_method": {"known_error": "This sort of defect wasn't checked systematically, but donors' levels deeper than 0.1 eV were 0.4 eV from measured ones on average, and anion vacancies' 0.2 eV."}}, "run_times": {"this_property": ["Our DFT code, r²SCAN DFPT permittivity and Born charges with their ground state (8 atoms, 5×5×5 k-mesh, further k-points of its own for the field's response): 31 s on 4 vCPUs (AMD EPYC).", "Our DFT code, RPA@r²SCAN dielectric matrix at one q-point with its ground state (8 atoms, 4 k-points, 709 empty bands, 150 eV screening cutoff): 9 s on 16 vCPUs (AMD EPYC).", "Our DFT code, DD-RSH-CAM single point (8 atoms, 54 k-points): 20 s on 16 vCPUs (AMD EPYC).", "Our DFT code, r²SCAN single point (8 atoms, 54 k-points): 6 s on 4 vCPUs (AMD EPYC).", "Our DFT code, HSE06 single point (8 atoms, 54 k-points): 13 s on 16 vCPUs (AMD EPYC).", "Our DFT code, r²SCAN single point with band energies (8 atoms, 108 k-points, bands at 4 k-points): 8 s on 4 vCPUs (AMD EPYC).", "Our DFT code, r²SCAN DFPT Γ-point phonons, permittivity and Born charges with their ground state (8 atoms, 5×5×5 k-mesh, further k-points of its own for the field's response): 22 s on 16 vCPUs (AMD EPYC).", "pydefect, finite-size charge corrections, 18 runs: 2 to 4 s each on 4 vCPUs (AMD EPYC), summing to 62 s.", "Its runs, timed or not, include those on the perfect crystal, and the semilocal search for the defect's structures."]}}